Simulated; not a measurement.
{"film": "amorphous In–Ga oxide (In:Ga = 1:1)", "defect": "one added H", "method": "Plane-wave PAW DFT in VASP 6.6.1, with the potentials In_d, Ga_d_GW, Zn, O and H, at 450 eV, in a periodic amorphous cell of about 72 metal atoms, made self-consistent at the one k-point (¼, ¼, ¼). Each run begins with a rough one in PBEsol, which in a charged cell gives a BRMIX warning, as it starts from neutral atoms. Every run is a single point at a structure that r²SCAN relaxed in our DFT code, in a cell that a learned potential had quenched. A defect's structure is a minimum from a search about one site. It needn't be the lowest there, nor its charge the stable one. The cell has one defect for about 100 O, and a uniform background cancels any charge. Its O are matched to the perfect film's by the least movement, which also names any vacant site, and a distance from the defect is from the nearest of that site and its H. r²SCAN and LAK are meta-GGAs, and HSE06 is a screened hybrid. A quadrupole coupling, as NMR sees it, is C_Q = eQV_zz/h, where V_zz is the largest principal value in size of the electric field gradient at the nucleus, with the atoms at rest and no spin. η is that tensor's asymmetry, from 0 to 1, and near 1 the sign of C_Q means little. Q is 2.85783 for ²H, −25.58 for ¹⁷O, 772 for ¹¹⁵In, 107 for ⁷¹Ga and 122 for ⁶⁷Zn, in mb (Pyykkö, Mol. Phys. 116, 1328, 2018), the last good to 8%. The cores are frozen, so their polarisation is left out. The atoms described are any H, any hydroxyl's O, the nearest metal to any H on metal and, where electrons are trapped, the nearby metal or pair of metals whose spheres gain most s electrons in r²SCAN. Beside an H, those must also match the metals that hold the electrons in our DFT code. If that leaves no O or no metal, the most changed one is added, which is that within 4 Å whose 1s level the defect moves most, up or down. In, Ga and Zn count as bonded to O within 2.65, 2.35 and 2.5 Å, and to H within 2.45, 2.2 and 2.25, and H to O within 1.3.", "film's_making": "The film is modelled by 8 cubic, periodic and stoichiometric cells of 180 atoms, with no surface and no hydrogen of their own. A learned potential cooled each from a melt, at 10 K/ps from 1,900 to 700 K, at no pressure. r²SCAN relaxed the cells to zero pressure, though a cube keeps a shear stress of about 1 GPa, and aged them: it put a vacancy (neutral, and +2) or a proton at each O, or a hydride beside each metal atom, relaxed, undid that and relaxed again, and kept any form that was over 0.04 eV lower with no O–O or metal–metal bond. A wider search can still find lower ones. A sputtered or ALD film isn't made so, and its structure may differ.", "known_errors": "Against PySCF's r²SCAN with all electrons in 11 small molecules, the gradients at In, Ga and Zn were on average 10 to 12% too small with the usual potentials, and 2 to 4% with semicore ones, which free the next s and p shells. With either they were about 4% too small at O, and 3% too large at H. In four cells of amorphous InGaZnO₄, semicore potentials raised In's by 10%, Ga's by 9% and Zn's by 4%. No value here is corrected for that. In five defects' cells with the usual potentials, a cutoff of 600 eV or four k-points moved an element's in r²SCAN by under 1% on average. No larger cell was tried, and no second code has repeated a film.", "lab_check": "Against seven measured couplings of Zn, Ga and O in crystalline oxides and hydroxides, r²SCAN's median miss was 20%, which misses our bar of 15%, LAK's 20% and HSE06's 18%. r²SCAN's were 20 to 26% too small at three Ga, 43% at the one Zn, and up to 17% too large at three O. With semicore potentials, which we tried afterwards, its median miss was 18%. We found none at In or H, or in a film.", "series": "Quadrupole couplings: added H atoms in amorphous In–Ga oxide (In:Ga = 1:1)", "cell": {"name": "cell 5, site 99", "atoms_with_no_defect": "In36 Ga36 O108", "side_Å": 13.21, "film's_density_g/cm³": 6.02}, "charge": "+1", "hydrogen_is": "a hydroxyl", "atoms_within_4_Å_of_the_defect_or_described_below,_by_their_numbers_in_this_cell,_xyz_in_Å": "H 180: 0.00 0.00 0.00; O 150: 0.88 0.35 0.21; O 167: -2.12 -0.31 -0.01; O 99: 0.69 -2.25 -0.62; Ga 57: 2.23 -1.02 -0.41; O 77: -1.05 2.25 -0.36; In 16: -1.64 0.38 1.98; Ga 53: -2.01 1.03 -1.31; Ga 69: 1.46 0.20 2.23; O 119: -0.02 -0.89 2.61; In 14: 0.90 2.64 0.48; O 123: 0.12 1.71 2.28; O 170: -1.07 0.43 -2.75; O 94: 2.31 0.09 -1.99; Ga 70: 0.76 0.75 -3.04; O 163: 2.92 -0.51 1.30; Ga 67: 0.28 -2.63 -2.41; In 20: -2.77 -2.17 -0.85; Ga 43: 0.19 -3.61 0.54; O 176: 0.57 -1.29 -3.67; O 132: -1.59 -2.52 -2.57; O 148: 2.50 2.93 -0.89; O 143: -1.66 -3.61 0.39", "about_this_form": ["The film doesn't go back once this defect is undone, so its changes include a lasting rearrangement."], "nuclei": [{"nucleus": "²H of atom 180", "is": "a hydroxyl's H", "neighbours_(and_how_many_O_each_metal_has)": "nearest O at 0.971 and 2.14 Å; its O has Ga at 2.03 Å (5 O), Ga at 2.10 Å (5 O), In at 2.31 Å (6 O)", "C_Q_MHz": {"r²SCAN": 0.274, "LAK": 0.274, "HSE06": 0.276}, "η": {"r²SCAN": 0.04, "LAK": 0.04, "HSE06": 0.04}}, {"nucleus": "¹⁷O of atom 150", "is": "a hydroxyl's O", "neighbours_(and_how_many_O_each_metal_has)": "Ga at 2.03 Å (5 O), Ga at 2.10 Å (5 O), In at 2.31 Å (6 O); H at 0.971 Å", "from_the_defect_Å": 0.97, "in_the_perfect_film": "Ga at 1.82 Å (4 O), Ga at 1.86 Å (4 O), In at 2.15 Å (6 O)", "moved_from_there_Å": 0.76, "in_the_perfect_film_in_r²SCAN": {"C_Q_MHz": 5.15, "η": 0.61}, "C_Q_MHz": {"r²SCAN": -6.73, "LAK": -7.04, "HSE06": -6.72}, "η": {"r²SCAN": 0.37, "LAK": 0.32, "HSE06": 0.39}}, {"nucleus": "¹¹⁵In of atom 14", "is": "the most changed metal within 4 Å", "neighbours": "O at 2.13, 2.15, 2.16, 2.17, 2.19 and 2.31 Å; nearest metal Ga at 2.95 Å", "from_the_defect_Å": 2.83, "in_the_perfect_film": "O at 2.09, 2.15, 2.16, 2.18, 2.20 and 2.24 Å; nearest metal Ga at 2.99 Å", "moved_from_there_Å": 0.23, "in_the_perfect_film_in_r²SCAN": {"C_Q_MHz": -165, "η": 0.29}, "C_Q_MHz": {"r²SCAN": -161, "LAK": -159, "HSE06": -170}, "η": {"r²SCAN": 0.35, "LAK": 0.36, "HSE06": 0.34}}], "other_atoms_within_4_Å": {"columns": "the atom (and its neighbours), its distance from the defect in Å, C_Q in MHz in the perfect film in r²SCAN, the same here in r²SCAN, LAK and HSE06, and η here in r²SCAN", "rows": ["O 167 (In2Ga) 2.14 5.95 5.24 4.80 5.53 0.51", "O 99 (Ga3) 2.43 6.33 6.21 5.87 6.39 0.33", "Ga 57 (5 O, was 4 O) 2.49 -26.7 17.0 17.0 17.6 0.86", "O 77 (InGa2) 2.51 4.88 4.42 4.06 4.67 0.68", "In 16 (5 O) 2.60 202 -148 -146 -156 0.85", "Ga 53 (4 O) 2.61 -7.1 7.4 7.3 7.7 0.73", "Ga 69 (5 O, was 4 O) 2.67 -12.6 28.3 28.6 29.0 0.54", "O 119 (InGa2) 2.75 5.70 5.73 5.36 5.97 0.01", "O 123 (In3Ga, was In3) 2.85 5.59 1.97 1.81 2.11 0.48", "O 170 (Ga3) 2.98 5.21 5.38 5.01 5.61 0.45", "O 94 (InGa2) 3.05 5.30 5.79 5.49 5.97 0.34", "Ga 70 (5 O) 3.22 -16.8 -17.8 -17.9 -18.4 0.68", "O 163 (InGa2, was In2Ga) 3.24 6.10 5.16 4.74 5.46 0.21", "Ga 67 (4 O) 3.58 13.6 13.6 13.6 14.1 0.87", "In 20 (5 O) 3.62 152 174 172 183 0.59", "Ga 43 (4 O) 3.65 -9.8 -8.2 -8.2 -8.7 0.48", "O 176 (InGa3) 3.93 3.49 2.94 2.79 3.07 0.49", "O 132 (In2Ga2) 3.94 -3.54 -3.19 -2.99 -3.34 0.76", "O 148 (In3Ga) 3.95 -2.04 -2.27 -2.20 -2.33 0.82", "O 143 (InGa2) 4.00 5.39 5.36 4.95 5.61 0.28"]}, "run_times": ["r²SCAN ground state, with core levels and field gradients, in VASP, 2 runs (180 to 181 atoms): 792 to 863 s each on 16 vCPUs (AMD EPYC, Intel Xeon).", "LAK ground state, with core levels and field gradients, in VASP (181 atoms): 771 s on 16 vCPUs (Intel Xeon).", "HSE06 ground state, with core levels and field gradients, in VASP (181 atoms): 4,646 s on 16 vCPUs (AMD EPYC)."]}